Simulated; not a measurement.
{"formula": "MnMo2F12", "space_group": "P-1", "property": "Bader charges", "method": {"name": "r²SCAN+U+rVV10 (U = 1.7 eV on Mn and 2.7 eV on Mo), with Bader's analysis of the density", "program": "our DFT code", "known_error": "In our tests on over 100 crystals, our DFT code's and VASP's mean charges of an element differed by 0.01 e in the median, and by about 0.3 e at most, in perchlorates, where our DFT code's match a calculation with all the electrons."}, "notes": ["Sites are numbered by element in the order of the structure's list, and are given only where an element's atoms differ by 0.05 e or more.", "A Bader charge is not an oxidation state: in a salt it's usually smaller, and in an alloy it also counts how the atoms share the space.", "Our own script averages the atoms' charges, and gives any maximum of the density on a bond between two like atoms of a non-metal or metalloid to those atoms.", "The remaining notes are on the crystal's structure and ground state.", "r²SCAN+U+rVV10 can choose the wrong magnetic order, or give one to a crystal that really has none."], "caution": "The crystal's structure or ground state is in some doubt; see the notes after the results.", "structure": {"cell": {"a": 5.006, "b": 5.494, "c": 8.649, "alpha": 73.32, "beta": 88.65, "gamma": 62.78}, "sites": [["Mn", "1a", 0, 0, 0], ["Mo", "2i", 0.2644, 0.5194, 0.7266], ["F", "2i", -0.004, 0.2519, 0.1397], ["F", "2i", 0.0818, 0.2653, 0.7956], ["F", "2i", 0.0311, 0.2779, 0.4456], ["F", "2i", 0.4559, 0.7269, 0.3755], ["F", "2i", 0.4767, 0.7188, 0.7161], ["F", "2i", 0.4706, 0.736, 0.0685]], "relaxed_in": "r²SCAN+U+rVV10 (U = 1.7 eV on Mn and 2.7 eV on Mo)", "starting_structure": "a calculated one from the Open Quantum Materials Database"}, "values": {"mean_charges_e": {"Mn": 1.72, "Mo": 2.99, "F": -0.64}, "charges_of_unlike_sites_e": {"F1": -0.71, "F2": -0.7, "F3": -0.56, "F4": -0.6, "F5": -0.57, "F6": -0.71}, "mean_basin_volumes_Å3": {"Mn": 9.7, "Mo": 9.1, "F": 14.4}}, "ground_state": {"method": "r²SCAN+U+rVV10", "program": "our DFT code", "energy_above_hull_meV_per_atom": 4, "magnetic_order": "antiferromagnetic", "kind_of_order_is_decided_in_this_method": false}, "notes_on_the_results": {"notes": ["The remaining notes are on the crystal's structure and ground state.", "The magnetic order is undecided, since the lowest states are too close to rank with confidence.", "The gap in r²SCAN+U+rVV10 may be too narrow, but a U on Mo or W can also open a gap in a crystal that is really a metal."]}, "run_times": {"this_property": ["Our DFT code, r²SCAN+U+rVV10 single point with Bader charges (30 atoms, 128 k-points, spin-polarised): 2.1 min on 16 vCPUs (AMD EPYC)."]}}